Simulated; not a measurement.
{"material": "ScIr on 4H-SiC(000-1)", "family": "contacts to silicon carbide", "design": {"semiconductor": "4H-SiC", "face": "(000-1)", "contact": "ScIr"}, "name": "ScIr on 4H-SiC(000-1)", "semiconductor": "4H-SiC", "semiconductor_face": "(000-1)", "contact": "ScIr", "contact_structure": "relaxed from COD 1537629", "contact_space_group": "Pm-3m", "spin": "none, so any magnetic order is left out", "terminating_element": null, "segregated_element": null, "method": "Periodic cells of alternating semiconductor and contact, each with two interfaces and its own orientation of the contact, which takes the strain. The learned potential PET-MAD chose each cell's endings and arrangement. Our DFT code then relaxed all but the semiconductor's middle in r²SCAN (PAW, 480 eV). A barrier joins r²SCAN's Fermi level to the bulk's HSE06 band edges through the electrostatic potential in that middle, with spin–orbit coupling in the valence edge. It is the named face's, and the interface energy is the mean of that face's and the opposite one's. The interface energy is against the bulk semiconductor and the strained contact, whose strain energy is the learned potential's, at the chemical potentials given, which are in the middle of any range that is left free, and against the pure element for any added atoms. That with no reservoir has each cell at the potentials that favour it least, of those that the two crystals allow. A relaxation has settled once its forces are under 0.12 eV/Å and the next step promises under 0.03 eV, or once they are under 0.35 eV/Å and two steps have gained under 0.03 eV.", "check_against_measurements": {"summary": "This method failed its comparison with measurements on such contacts. Against 8 published barriers of cleanly laid or reacted contacts on bare 6H-SiC, it was 0.39 eV off (root mean square), and 0.18 eV too high on average. Seven more, on oxygen-covered 3C-SiC, were 0.71 eV too low. Over all 15, the difference between two contacts was 0.51 eV off, which is worse than the 0.41 eV of predicting none, and had the right sign in only 12 of 23 pairs that differ by 0.2 eV or more. Most compounds, and interface energies, are unchecked. The calculated gaps are 0.11 to 0.14 eV under the measured ones in Hara's thesis (Kyoto University). So these values are this method's, and aren't known to be a real contact's.", "properties": {}}, "notes": ["on this polar face the barrier is rough, as the potential's slope in the semiconductor's middle is followed in a straight line to the face", "every interface is clean and at 0 K; the search lets the outer 3 to 4 Å of each crystal mix, which for a reactive metal can take up most or all of the contact, as that may be only 11 Å thick", "the search is short and can miss the lowest arrangement, and the barriers have no image lowering or band bending", "the k-mesh is shifted to leave out the zone's centre, so states at a band's very edge aren't sampled; a negative barrier means that the Fermi level lies in the band, and its size is rough", "VASP supplied the band edges' small steps from the k-mesh to the true extrema, and the spin–orbit shift", "the search could add or remove outer atoms, so the element that meets the contact needn't be the one that usually ends this face"], "electron_barrier_eV": 1.48, "hole_barrier_eV": 1.66, "hse06_band_gap_eV": 3.14, "interface_energy_J_per_m2": 1.71, "interface_energy_with_no_reservoir_J_per_m2": 2.21, "values_are": "means over the cells", "cells_without_a_result": 0, "barrier_standard_error_eV": 0.17, "barrier_standard_error_is": "from these cells' scatter", "chemical_potentials_against_the_elements_eV": {"Si": -0.36, "C": -0.36, "Sc": -1.14, "Ir": -1.14}, "cells": [{"contact_face": "(110)", "contact_strains_percent": [6.7, -5.2], "area_angstrom2": 73.7, "formula": "C72Ir29Sc30Si81", "electron_barrier_eV": 1.22, "hole_barrier_eV": 1.92, "interface_energy_J_per_m2": 1.72, "rough_electron_barrier_at_the_opposite_face_eV": 1.2, "k_mesh": [4, 4, 1], "largest_force_eV_per_angstrom": 0.072, "relaxation_settled": true, "thickest_mixed_layer_angstrom": 0.6, "contact_atoms": 59, "contact_atoms_over_3.6_angstrom_from_the_semiconductors": 36, "structure_from_the_learned_potential": {"lattice_angstrom": [[6.152, 5.327, 0.0], [-4.614, 7.991, 0.0], [1.028, 3.251, 35.585]], "species": ["Sc", "Sc", "Sc", "Ir", "Ir", "Sc", "Sc", "Ir", "Ir", "Ir", "Si", "Ir", "Sc", "Sc", "Sc", "Sc", "Sc", "Ir", "Ir", "Ir", "Si", "Si", "Si", "Si", "Si", "Si", "Si", "Si", "Si", "C", "C", "C", "C", "C", "C", "C", "C", "C", "Si", "Si", "Si", "Si", "Si", "Si", "Si", "Si", "Si", "C", "C", "C", "C", "C", "C", "C", "C", "C", "Si", "Si", "Si", "Si", "Si", "Si", "Si", "Si", "Si", "C", "C", "C", "C", "C", "C", "C", "C", "C", "Si", "Si", "Si", "Si", "Si", "Si", "Si", "Si", "Si", "C", "C", "C", "C", "C", "C", "C", "C", "C", "Si", "Si", "Si", "Si", "Si", "Si", "Si", "Si", "Si", "C", "C", "C", "C", "C", "C", "C", "C", "C", "Si", "Si", "Si", "Si", "Si", "Si", "Si", "Si", "Si", "C", "C", "C", "C", "C", "C", "C", "C", "C", "Si", "Si", "Si", "Si", "Si", "Si", "Si", "Si", "Si", "C", "C", "C", "C", "C", "C", "C", "C", "C", "Si", "Si", "Si", "Si", "Si", "Si", "Si", "Si", "Si", "C", "C", "C", "C", "C", "C", "C", "C", "C", "Si", "Si", "Si", "Si", "Si", "Si", "Si", "Si", "Sc", "Ir", "Ir", "Ir", "Ir", "Ir", "Sc", "Sc", "Sc", "Sc", "Ir", "Sc", "Sc", "Ir", "Sc", "Ir", "Sc", "Ir", "Ir", "Sc", "Ir", "Ir", "Ir", "Ir", "Ir", "Sc", "Sc", "Sc", "Sc", "Sc", "Ir", "Ir", "Ir", "Ir", "Ir", "Sc", "Sc", "Sc", "Sc", "Sc"], "cartesian_positions_angstrom": [[5.415, 4.845, -15.041], [-1.625, 8.113, -15.002], [2.092, 4.252, -14.913], [-0.39, 10.472, -14.916], [3.497, 6.738, -14.891], [1.656, 8.681, -14.85], [-1.205, 3.806, -14.817], [0.236, 6.206, -14.862], [-3.147, 5.823, -14.814], [0.776, 1.802, -14.784], [-3.506, 7.871, -13.085], [3.698, 4.509, -12.782], [-1.951, 10.056, -12.696], [5.102, 6.775, -12.662], [1.342, 10.991, -12.627], [1.837, 6.398, -12.613], [-1.398, 6.144, -12.61], [0.541, 3.954, -12.61], [3.469, 8.991, -12.558], [0.32, 8.538, -12.474], [-4.517, 7.975, -10.495], [3.204, 5.242, -10.486], [3.113, 10.518, -10.461], [0.109, 5.214, -10.458], [-1.414, 8.056, -10.444], [1.369, 2.783, -10.397], [4.491, 8.114, -10.359], [-0.112, 10.584, -10.367], [1.457, 8.074, -10.351], [-1.495, 6.202, -9.94], [1.527, 11.496, -9.932], [4.689, 6.244, -9.877], [1.614, 6.214, -9.879], [-3.028, 8.915, -9.869], [3.006, 3.533, -9.728], [-0.104, 3.571, -9.621], [2.993, 8.88, -9.607], [-0.016, 8.892, -9.563], [-1.52, 6.21, -7.943], [1.537, 11.528, -7.935], [4.641, 6.226, -7.925], [1.565, 6.211, -7.924], [-3.061, 8.898, -7.92], [3.054, 3.546, -7.852], [-0.024, 3.561, -7.79], [3.053, 8.886, -7.777], [-0.01, 8.884, -7.751], [-3.069, 7.103, -7.337], [4.624, 4.444, -7.308], [0.011, 7.076, -7.267], [3.091, 7.086, -7.26], [0.01, 1.765, -7.257], [1.534, 4.455, -7.247], [-1.556, 4.465, -7.227], [-1.56, 9.772, -7.214], [1.527, 9.792, -7.205], [4.621, 4.442, -5.376], [0.001, 1.767, -5.354], [1.541, 4.449, -5.35], [1.536, 9.782, -5.326], [-3.073, 7.105, -5.384], [-1.551, 9.77, -5.334], [3.08, 7.093, -5.355], [-1.542, 4.455, -5.338], [0.004, 7.088, -5.357], [1.543, 11.556, -4.728], [-3.081, 8.871, -4.724], [3.082, 3.559, -4.726], [3.076, 8.877, -4.722], [-1.542, 6.225, -4.724], [-0.004, 8.874, -4.724], [4.614, 6.21, -4.728], [0.0, 3.551, -4.728], [1.541, 6.217, -4.718], [1.538, 11.543, -2.832], [-3.076, 8.879, -2.832], [3.076, 3.552, -2.832], [3.076, 8.879, -2.832], [-1.538, 6.215, -2.832], [0.0, 8.879, -2.832], [4.614, 6.215, -2.832], [0.0, 3.552, -2.832], [1.538, 6.215, -2.832], [-3.076, 5.327, -2.209], [-1.538, 7.991, -2.209], [0.0, 10.655, -2.209], [-1.538, 2.664, -2.209], [0.0, 5.327, -2.209], [1.538, 7.991, -2.209], [0.0, 0.0, -2.209], [1.538, 2.664, -2.209], [3.076, 5.327, -2.209], [-3.076, 5.327, -0.315], [-1.538, 7.991, -0.315], [0.0, 10.655, -0.315], [-1.538, 2.664, -0.315], [0.0, 5.327, -0.315], [1.538, 7.991, -0.315], [0.0, 0.0, -0.315], [1.538, 2.664, -0.315], [3.076, 5.327, -0.315], [1.538, 11.543, 0.315], [-3.076, 8.879, 0.315], [3.076, 3.552, 0.315], [3.076, 8.879, 0.315], [-1.538, 6.215, 0.315], [0.0, 8.879, 0.315], [4.614, 6.215, 0.315], [0.0, 3.552, 0.315], [1.538, 6.215, 0.315], [1.538, 11.543, 2.203], [-3.076, 8.879, 2.203], [3.076, 3.552, 2.203], [3.076, 8.879, 2.203], [-1.538, 6.215, 2.203], [0.0, 8.879, 2.203], [4.614, 6.215, 2.203], [0.0, 3.552, 2.203], [1.538, 6.215, 2.203], [4.614, 4.44, 2.826], [0.0, 1.776, 2.826], [1.538, 4.44, 2.826], [1.538, 9.767, 2.826], [-3.076, 7.103, 2.826], [-1.538, 9.767, 2.826], [3.076, 7.103, 2.826], [-1.538, 4.44, 2.826], [0.0, 7.103, 2.826], [4.62, 4.435, 4.721], [0.002, 1.778, 4.706], [1.547, 4.439, 4.715], [1.527, 9.767, 4.732], [-3.078, 7.092, 4.723], [-1.532, 9.773, 4.72], [3.072, 7.105, 4.706], [-1.537, 4.437, 4.719], [-0.006, 7.11, 4.726], [1.54, 11.539, 5.383], [-3.074, 8.877, 5.324], [3.082, 3.559, 5.364], [3.074, 8.876, 5.353], [-1.536, 6.206, 5.372], [-0.013, 8.878, 5.388], [4.611, 6.221, 5.329], [0.007, 3.552, 5.352], [1.536, 6.215, 5.339], [-3.081, 8.869, 7.187], [4.61, 6.222, 7.196], [1.539, 6.216, 7.209], [3.065, 8.868, 7.231], [0.027, 3.55, 7.234], [-1.531, 6.191, 7.263], [3.119, 3.547, 7.265], [1.502, 11.521, 7.298], [-0.028, 8.915, 7.308], [6.132, 5.351, 7.821], [-1.527, 2.668, 7.835], [1.524, 7.989, 7.84], [1.568, 2.646, 7.832], [3.085, 5.354, 7.852], [3.078, 10.621, 7.885], [-1.581, 7.966, 7.88], [0.031, 5.311, 7.889], [-0.012, 10.663, 7.945], [0.131, 0.29, 9.668], [-1.417, 2.612, 9.688], [1.54, 7.768, 9.691], [1.51, 2.507, 9.7], [-2.025, 7.81, 9.714], [3.036, 5.61, 9.719], [-3.028, 5.269, 9.761], [0.221, 5.417, 9.781], [-0.199, 10.811, 10.255], [1.808, 4.298, 11.246], [-1.388, 4.427, 11.286], [4.74, 5.206, 11.388], [1.672, 9.477, 11.441], [-2.011, 9.228, 11.636], [-0.149, 7.2, 11.761], [-3.457, 6.817, 11.804], [3.12, 7.339, 11.834], [0.1, 2.191, 11.846], [1.006, 11.624, 13.884], [-0.366, 9.398, 13.825], [0.166, 4.846, 13.806], [2.035, 2.952, 13.933], [3.428, 5.207, 13.87], [-1.736, 6.878, 13.947], [3.003, 9.787, 13.9], [1.514, 7.344, 13.952], [-1.36, 2.431, 14.008], [-3.838, 8.618, 14.162], [1.254, 9.488, 16.18], [5.165, 5.692, 16.198], [-1.527, 4.671, 16.171], [-2.109, 8.938, 16.219], [1.791, 5.163, 16.165], [-3.51, 6.508, 16.211], [0.437, 2.802, 16.212], [-0.144, 7.079, 16.156], [-0.778, 11.302, 16.197], [3.178, 7.563, 16.171], [0.973, 11.608, 18.427], [-1.312, 2.507, 18.395], [-1.821, 6.825, 18.463], [2.149, 3.066, 18.458], [1.502, 7.305, 18.444], [-3.829, 8.66, 18.401], [0.13, 4.94, 18.433], [-0.444, 9.193, 18.442], [3.499, 5.435, 18.414], [2.918, 9.728, 18.432]]}, "structure_relaxed_in_r2scan": {"lattice_angstrom": [[6.152, 5.327, 0.0], [-4.614, 7.991, 0.0], [1.075, 3.235, 35.57]], "species": ["Sc", "Sc", "Sc", "Ir", "Ir", "Sc", "Sc", "Ir", "Ir", "Ir", "Si", "Ir", "Sc", "Sc", "Sc", "Sc", "Sc", "Ir", "Ir", "Ir", "Si", "Si", "Si", "Si", "Si", "Si", "Si", "Si", "Si", "C", "C", "C", "C", "C", "C", "C", "C", "C", "Si", "Si", "Si", "Si", "Si", "Si", "Si", "Si", "Si", "C", "C", "C", "C", "C", "C", "C", "C", "C", "Si", "Si", "Si", "Si", "Si", "Si", "Si", "Si", "Si", "C", "C", "C", "C", "C", "C", "C", "C", "C", "Si", "Si", "Si", "Si", "Si", "Si", "Si", "Si", "Si", "C", "C", "C", "C", "C", "C", "C", "C", "C", "Si", "Si", "Si", "Si", "Si", "Si", "Si", "Si", "Si", "C", "C", "C", "C", "C", "C", "C", "C", "C", "Si", "Si", "Si", "Si", "Si", "Si", "Si", "Si", "Si", "C", "C", "C", "C", "C", "C", "C", "C", "C", "Si", "Si", "Si", "Si", "Si", "Si", "Si", "Si", "Si", "C", "C", "C", "C", "C", "C", "C", "C", "C", "Si", "Si", "Si", "Si", "Si", "Si", "Si", "Si", "Si", "C", "C", "C", "C", "C", "C", "C", "C", "C", "Si", "Si", "Si", "Si", "Si", "Si", "Si", "Si", "Sc", "Ir", "Ir", "Ir", "Ir", "Ir", "Sc", "Sc", "Sc", "Sc", "Ir", "Sc", "Sc", "Ir", "Sc", "Ir", "Sc", "Ir", "Ir", "Sc", "Ir", "Ir", "Ir", "Ir", "Ir", "Sc", "Sc", "Sc", "Sc", "Sc", "Ir", "Ir", "Ir", "Ir", "Ir", "Sc", "Sc", "Sc", "Sc", "Sc"], "cartesian_positions_angstrom": [[5.379, 4.878, -15.044], [-1.664, 8.136, -14.982], [2.049, 4.279, -14.904], [-0.423, 10.502, -14.927], [3.467, 6.756, -14.896], [1.609, 8.691, -14.853], [-1.256, 3.832, -14.812], [0.186, 6.234, -14.858], [-3.219, 5.821, -14.839], [0.714, 1.844, -14.804], [-3.529, 7.904, -13.079], [3.684, 4.542, -12.801], [-1.991, 10.127, -12.697], [5.054, 6.796, -12.655], [1.288, 10.987, -12.639], [1.803, 6.413, -12.6], [-1.423, 6.131, -12.607], [0.479, 3.986, -12.606], [3.393, 9.007, -12.567], [0.243, 8.557, -12.465], [-4.502, 7.975, -10.496], [3.205, 5.229, -10.499], [3.109, 10.512, -10.455], [0.1, 5.215, -10.45], [-1.386, 8.058, -10.446], [1.368, 2.768, -10.388], [4.489, 8.114, -10.37], [-0.104, 10.549, -10.38], [1.458, 8.077, -10.362], [-1.498, 6.199, -9.93], [1.534, 11.494, -9.931], [4.693, 6.233, -9.884], [1.618, 6.206, -9.877], [-3.016, 8.9, -9.85], [3.017, 3.513, -9.733], [-0.104, 3.559, -9.616], [2.995, 8.871, -9.602], [-0.003, 8.885, -9.539], [-1.518, 6.206, -7.944], [1.539, 11.522, -7.94], [4.651, 6.226, -7.932], [1.572, 6.208, -7.93], [-3.049, 8.89, -7.915], [3.06, 3.534, -7.86], [-0.021, 3.557, -7.794], [3.057, 8.88, -7.782], [-0.003, 8.878, -7.745], [-3.066, 7.096, -7.326], [4.626, 4.439, -7.306], [0.018, 7.07, -7.257], [3.099, 7.082, -7.256], [0.019, 1.761, -7.25], [1.541, 4.448, -7.244], [-1.552, 4.46, -7.219], [-1.552, 9.766, -7.2], [1.535, 9.788, -7.195], [4.623, 4.44, -5.377], [0.005, 1.765, -5.354], [1.544, 4.446, -5.351], [1.539, 9.782, -5.326], [-3.07, 7.1, -5.383], [-1.548, 9.768, -5.33], [3.085, 7.09, -5.356], [-1.54, 4.452, -5.338], [0.007, 7.084, -5.355], [1.543, 11.554, -4.724], [-3.078, 8.869, -4.721], [3.083, 3.557, -4.723], [3.078, 8.874, -4.719], [-1.539, 6.222, -4.72], [0.0, 8.872, -4.721], [4.619, 6.209, -4.726], [0.003, 3.55, -4.725], [1.544, 6.215, -4.716], [1.538, 11.543, -2.832], [-3.076, 8.879, -2.832], [3.076, 3.552, -2.832], [3.076, 8.879, -2.832], [-1.538, 6.215, -2.832], [0.0, 8.879, -2.832], [4.614, 6.215, -2.832], [0.0, 3.552, -2.832], [1.538, 6.215, -2.832], [-3.076, 5.327, -2.209], [-1.538, 7.991, -2.209], [0.0, 10.655, -2.209], [-1.538, 2.664, -2.209], [0.0, 5.327, -2.209], [1.538, 7.991, -2.209], [0.0, 0.0, -2.209], [1.538, 2.664, -2.209], [3.076, 5.327, -2.209], [-3.076, 5.327, -0.315], [-1.538, 7.991, -0.315], [0.0, 10.655, -0.315], [-1.538, 2.664, -0.315], [0.0, 5.327, -0.315], [1.538, 7.991, -0.315], [0.0, 0.0, -0.315], [1.538, 2.664, -0.315], [3.076, 5.327, -0.315], [1.538, 11.543, 0.315], [-3.076, 8.879, 0.315], [3.076, 3.552, 0.315], [3.076, 8.879, 0.315], [-1.538, 6.215, 0.315], [0.0, 8.879, 0.315], [4.614, 6.215, 0.315], [0.0, 3.552, 0.315], [1.538, 6.215, 0.315], [1.538, 11.543, 2.203], [-3.076, 8.879, 2.203], [3.076, 3.552, 2.203], [3.076, 8.879, 2.203], [-1.538, 6.215, 2.203], [0.0, 8.879, 2.203], [4.614, 6.215, 2.203], [0.0, 3.552, 2.203], [1.538, 6.215, 2.203], [4.614, 4.44, 2.826], [0.0, 1.776, 2.826], [1.538, 4.44, 2.826], [1.538, 9.767, 2.826], [-3.076, 7.103, 2.826], [-1.538, 9.767, 2.826], [3.076, 7.103, 2.826], [-1.538, 4.44, 2.826], [0.0, 7.103, 2.826], [4.618, 4.433, 4.726], [0.002, 1.777, 4.708], [1.547, 4.437, 4.716], [1.527, 9.766, 4.736], [-3.078, 7.092, 4.727], [-1.532, 9.773, 4.724], [3.075, 7.105, 4.708], [-1.537, 4.439, 4.722], [-0.006, 7.11, 4.728], [1.54, 11.538, 5.382], [-3.075, 8.878, 5.322], [3.078, 3.559, 5.367], [3.076, 8.875, 5.353], [-1.535, 6.207, 5.372], [-0.013, 8.878, 5.386], [4.613, 6.22, 5.329], [0.006, 3.552, 5.347], [1.538, 6.215, 5.328], [-3.083, 8.869, 7.185], [4.612, 6.216, 7.199], [1.546, 6.219, 7.194], [3.066, 8.87, 7.237], [0.028, 3.556, 7.228], [-1.529, 6.193, 7.268], [3.117, 3.551, 7.279], [1.5, 11.517, 7.305], [-0.028, 8.915, 7.313], [6.136, 5.35, 7.818], [-1.522, 2.663, 7.835], [1.525, 7.984, 7.837], [1.56, 2.645, 7.836], [3.086, 5.362, 7.854], [3.082, 10.622, 7.896], [-1.586, 7.97, 7.883], [0.042, 5.319, 7.878], [-0.016, 10.662, 7.949], [0.148, 0.241, 9.673], [-1.379, 2.626, 9.684], [1.529, 7.746, 9.687], [1.487, 2.496, 9.699], [-2.049, 7.879, 9.719], [3.029, 5.607, 9.728], [-3.039, 5.239, 9.776], [0.248, 5.42, 9.764], [-0.191, 10.817, 10.303], [1.79, 4.276, 11.213], [-1.325, 4.432, 11.234], [4.743, 5.218, 11.368], [1.681, 9.465, 11.424], [-2.058, 9.261, 11.671], [-0.163, 7.174, 11.763], [-3.431, 6.807, 11.81], [3.129, 7.367, 11.842], [0.068, 2.189, 11.871], [1.006, 11.617, 13.865], [-0.371, 9.391, 13.802], [0.169, 4.854, 13.824], [2.041, 2.971, 13.908], [3.446, 5.234, 13.852], [-1.745, 6.885, 13.951], [3.001, 9.793, 13.892], [1.513, 7.343, 13.946], [-1.359, 2.44, 14.021], [-3.84, 8.624, 14.146], [1.246, 9.488, 16.174], [5.168, 5.704, 16.192], [-1.527, 4.684, 16.169], [-2.107, 8.953, 16.195], [1.802, 5.178, 16.151], [-3.522, 6.512, 16.203], [0.442, 2.814, 16.204], [-0.142, 7.091, 16.145], [-0.774, 11.313, 16.186], [3.175, 7.577, 16.163], [0.965, 11.612, 18.417], [-1.303, 2.515, 18.38], [-1.828, 6.829, 18.439], [2.153, 3.074, 18.434], [1.51, 7.314, 18.437], [-3.828, 8.666, 18.394], [0.132, 4.955, 18.425], [-0.445, 9.197, 18.442], [3.504, 5.447, 18.415], [2.915, 9.731, 18.44]]}}, {"contact_face": "(111)", "contact_strains_percent": [3.4, 3.4], "area_angstrom2": 57.4, "formula": "C56Ir21Sc22Si61", "electron_barrier_eV": 1.81, "hole_barrier_eV": 1.33, "interface_energy_J_per_m2": 1.71, "rough_electron_barrier_at_the_opposite_face_eV": 1.62, "k_mesh": [4, 4, 1], "largest_force_eV_per_angstrom": 0.054, "relaxation_settled": true, "thickest_mixed_layer_angstrom": 0.0, "contact_atoms": 43, "contact_atoms_over_3.6_angstrom_from_the_semiconductors": 26, "structure_from_the_learned_potential": {"lattice_angstrom": [[6.152, 5.327, 0.0], [-7.689, 2.664, 0.0], [-5.133, -1.797, 34.892]], "species": ["Ir", "Ir", "Ir", "Sc", "Sc", "Sc", "Ir", "Ir", "Ir", "Sc", "Sc", "Sc", "Si", "Si", "Si", "Si", "Si", "Si", "C", "C", "C", "C", "C", "C", "C", "Si", "Si", "Si", "Si", "Si", "Si", "Si", "C", "C", "C", "C", "C", "C", "C", "Si", "Si", "Si", "Si", "Si", "Si", "Si", "C", "C", "C", "C", "C", "C", "C", "Si", "Si", "Si", "Si", "Si", "Si", "Si", "C", "C", "C", "C", "C", "C", "C", "Si", "Si", "Si", "Si", "Si", "Si", "Si", "C", "C", "C", "C", "C", "C", "C", "Si", "Si", "Si", "Si", "Si", "Si", "Si", "C", "C", "C", "C", "C", "C", "C", "Si", "Si", "Si", "Si", "Si", "Si", "Si", "C", "C", "C", "C", "C", "C", "C", "Si", "Si", "Si", "Si", "Si", "Si", "Si", "C", "C", "C", "C", "C", "C", "C", "Si", "Si", "Si", "Si", "Si", "Si", "Sc", "Ir", "Ir", "Ir", "Sc", "Sc", "Sc", "Ir", "Ir", "Ir", "Sc", "Sc", "Sc", "Ir", "Ir", "Ir", "Sc", "Sc", "Sc", "Ir", "Ir", "Ir", "Sc", "Sc", "Sc", "Ir", "Ir", "Ir", "Sc", "Sc", "Sc"], "cartesian_positions_angstrom": [[-6.152, 3.563, -14.794], [-1.534, 4.449, -14.65], [3.08, 5.338, -14.526], [0.61, 6.193, -13.634], [-1.093, 1.722, -13.638], [-4.118, 5.431, -13.636], [-2.023, 7.105, -12.775], [-3.591, 2.699, -12.773], [1.002, 3.538, -12.771], [-6.15, 3.558, -12.294], [-1.536, 4.448, -12.09], [3.08, 5.333, -11.156], [-1.654, 7.892, -10.451], [1.51, 2.821, -10.45], [-4.462, 2.617, -10.45], [-1.559, 2.549, -10.248], [0.118, 5.37, -10.247], [-3.166, 5.41, -10.247], [-6.151, 3.556, -9.977], [3.024, 3.559, -9.736], [-1.512, 0.843, -9.735], [-1.528, 6.168, -9.729], [1.57, 6.265, -9.734], [-3.035, 3.588, -9.727], [-0.047, 3.573, -9.727], [-6.152, 3.556, -7.969], [3.057, 3.574, -7.89], [-1.545, 0.865, -7.89], [1.564, 6.226, -7.889], [-1.53, 6.206, -7.827], [-0.014, 3.555, -7.826], [-3.068, 3.567, -7.826], [0.009, 7.122, -7.275], [-4.632, 4.442, -7.274], [0.008, 1.763, -7.275], [4.609, 4.429, -7.246], [1.529, 4.453, -7.246], [-3.062, 1.781, -7.245], [-1.538, 4.443, -7.205], [0.008, 1.769, -5.366], [1.537, 4.446, -5.353], [-4.625, 4.44, -5.366], [4.611, 4.439, -5.353], [-3.071, 1.777, -5.352], [-1.537, 4.442, -5.326], [0.004, 7.116, -5.366], [-6.152, 3.553, -4.72], [3.073, 3.551, -4.724], [-3.083, 3.554, -4.72], [-1.534, 6.223, -4.721], [-1.534, 0.888, -4.724], [0.003, 3.547, -4.721], [1.537, 6.221, -4.724], [-6.152, 3.552, -2.832], [3.076, 3.552, -2.832], [-3.076, 3.552, -2.832], [-1.538, 6.215, -2.832], [-1.538, 0.888, -2.832], [0.0, 3.552, -2.832], [1.538, 6.215, -2.832], [-4.614, 2.664, -2.209], [-3.076, 5.327, -2.209], [-1.538, 2.664, -2.209], [0.0, 5.327, -2.209], [0.0, 0.0, -2.209], [1.538, 2.664, -2.209], [3.076, 5.327, -2.209], [-4.614, 2.664, -0.315], [-3.076, 5.327, -0.315], [-1.538, 2.664, -0.315], [0.0, 5.327, -0.315], [0.0, 0.0, -0.315], [1.538, 2.664, -0.315], [3.076, 5.327, -0.315], [-6.152, 3.552, 0.315], [3.076, 3.552, 0.315], [-3.076, 3.552, 0.315], [-1.538, 6.215, 0.315], [-1.538, 0.888, 0.315], [0.0, 3.552, 0.315], [1.538, 6.215, 0.315], [-6.152, 3.552, 2.203], [3.076, 3.552, 2.203], [-3.076, 3.552, 2.203], [-1.538, 6.215, 2.203], [-1.538, 0.888, 2.203], [0.0, 3.552, 2.203], [1.538, 6.215, 2.203], [0.0, 1.776, 2.826], [1.538, 4.44, 2.826], [-4.614, 4.44, 2.826], [4.614, 4.44, 2.826], [-3.076, 1.776, 2.826], [-1.538, 4.44, 2.826], [0.0, 7.103, 2.826], [-0.006, 1.785, 4.719], [1.529, 4.438, 4.731], [-4.614, 4.439, 4.705], [4.625, 4.439, 4.719], [-3.082, 1.765, 4.719], [-1.534, 4.446, 4.731], [0.004, 7.096, 4.731], [-6.157, 3.556, 5.326], [3.082, 3.553, 5.326], [-3.078, 3.543, 5.326], [-1.534, 6.224, 5.388], [-1.538, 0.887, 5.348], [-0.011, 3.55, 5.388], [1.543, 6.205, 5.388], [-6.16, 3.57, 7.195], [-3.091, 3.532, 7.195], [3.097, 3.544, 7.195], [-1.538, 0.885, 7.229], [-1.508, 6.215, 7.311], [1.525, 6.185, 7.312], [-0.018, 3.574, 7.312], [-3.074, 5.297, 7.816], [-4.639, 2.672, 7.817], [1.56, 2.676, 7.818], [0.005, 0.052, 7.883], [3.121, 5.292, 7.883], [-1.589, 2.638, 7.884], [-0.001, 5.325, 7.952], [-3.234, 5.001, 9.663], [-4.819, 2.958, 9.663], [1.899, 2.68, 9.664], [0.037, 0.32, 9.783], [3.348, 5.139, 9.782], [-1.84, 2.536, 9.783], [0.002, 5.322, 10.208], [0.143, 2.494, 11.157], [-3.773, 1.539, 11.158], [-2.517, 6.612, 11.158], [2.488, 4.242, 12.144], [-6.458, 2.686, 12.152], [-2.17, 3.707, 12.16], [0.003, 5.324, 12.963], [-1.535, 0.883, 13.023], [-4.611, 4.434, 13.154], [-2.556, 6.283, 13.944], [0.447, 2.623, 13.944], [-4.036, 1.728, 13.943], [-2.052, 3.573, 14.853], [-6.636, 2.647, 14.841], [2.539, 4.414, 14.822], [-1.536, 0.886, 15.73], [-0.005, 5.319, 15.734], [-4.608, 4.428, 15.776], [-2.554, 6.207, 16.661], [0.497, 2.657, 16.66], [-4.095, 1.772, 16.661], [-2.049, 3.541, 17.602], [-6.668, 2.654, 17.551], [2.562, 4.434, 17.504], [-1.532, 0.872, 18.498], [0.001, 5.331, 18.492], [-4.626, 4.427, 18.514], [-2.564, 6.191, 19.378], [0.495, 2.66, 19.378], [-4.089, 1.772, 19.379]]}, "structure_relaxed_in_r2scan": {"lattice_angstrom": [[6.152, 5.327, 0.0], [-7.689, 2.664, 0.0], [-5.14, -1.788, 34.864]], "species": ["Ir", "Ir", "Ir", "Sc", "Sc", "Sc", "Ir", "Ir", "Ir", "Sc", "Sc", "Sc", "Si", "Si", "Si", "Si", "Si", "Si", "C", "C", "C", "C", "C", "C", "C", "Si", "Si", "Si", "Si", "Si", "Si", "Si", "C", "C", "C", "C", "C", "C", "C", "Si", "Si", "Si", "Si", "Si", "Si", "Si", "C", "C", "C", "C", "C", "C", "C", "Si", "Si", "Si", "Si", "Si", "Si", "Si", "C", "C", "C", "C", "C", "C", "C", "Si", "Si", "Si", "Si", "Si", "Si", "Si", "C", "C", "C", "C", "C", "C", "C", "Si", "Si", "Si", "Si", "Si", "Si", "Si", "C", "C", "C", "C", "C", "C", "C", "Si", "Si", "Si", "Si", "Si", "Si", "Si", "C", "C", "C", "C", "C", "C", "C", "Si", "Si", "Si", "Si", "Si", "Si", "Si", "C", "C", "C", "C", "C", "C", "C", "Si", "Si", "Si", "Si", "Si", "Si", "Sc", "Ir", "Ir", "Ir", "Sc", "Sc", "Sc", "Ir", "Ir", "Ir", "Sc", "Sc", "Sc", "Ir", "Ir", "Ir", "Sc", "Sc", "Sc", "Ir", "Ir", "Ir", "Sc", "Sc", "Sc", "Ir", "Ir", "Ir", "Sc", "Sc", "Sc"], "cartesian_positions_angstrom": [[-6.142, 3.539, -14.76], [-1.529, 4.422, -14.666], [3.086, 5.316, -14.552], [0.62, 6.166, -13.639], [-1.1, 1.692, -13.646], [-4.118, 5.406, -13.642], [-1.97, 7.047, -12.758], [-3.609, 2.72, -12.778], [0.979, 3.483, -12.782], [-6.153, 3.54, -12.262], [-1.532, 4.413, -12.128], [3.073, 5.328, -11.124], [-1.652, 7.882, -10.448], [1.499, 2.822, -10.463], [-4.454, 2.624, -10.461], [-1.555, 2.558, -10.259], [0.09, 5.376, -10.252], [-3.149, 5.412, -10.279], [-6.15, 3.556, -9.979], [3.024, 3.542, -9.746], [-1.502, 0.849, -9.741], [-1.534, 6.172, -9.698], [1.553, 6.272, -9.745], [-3.027, 3.589, -9.724], [-0.048, 3.582, -9.721], [-6.15, 3.556, -7.96], [3.058, 3.571, -7.896], [-1.545, 0.867, -7.89], [1.56, 6.226, -7.893], [-1.53, 6.206, -7.816], [-0.018, 3.556, -7.827], [-3.066, 3.573, -7.831], [0.01, 7.122, -7.267], [-4.629, 4.444, -7.272], [0.007, 1.765, -7.271], [4.608, 4.431, -7.242], [1.529, 4.452, -7.248], [-3.065, 1.784, -7.248], [-1.538, 4.443, -7.195], [0.008, 1.77, -5.364], [1.537, 4.445, -5.353], [-4.624, 4.439, -5.364], [4.61, 4.439, -5.351], [-3.073, 1.777, -5.353], [-1.538, 4.441, -5.323], [0.005, 7.116, -5.362], [-6.152, 3.554, -4.72], [3.073, 3.55, -4.725], [-3.083, 3.553, -4.72], [-1.534, 6.223, -4.72], [-1.535, 0.889, -4.725], [0.003, 3.547, -4.72], [1.538, 6.22, -4.725], [-6.152, 3.552, -2.832], [3.076, 3.552, -2.832], [-3.076, 3.552, -2.832], [-1.538, 6.215, -2.832], [-1.538, 0.888, -2.832], [0.0, 3.552, -2.832], [1.538, 6.215, -2.832], [-4.614, 2.664, -2.209], [-3.076, 5.327, -2.209], [-1.538, 2.664, -2.209], [0.0, 5.327, -2.209], [0.0, 0.0, -2.209], [1.538, 2.664, -2.209], [3.076, 5.327, -2.209], [-4.614, 2.664, -0.315], [-3.076, 5.327, -0.315], [-1.538, 2.664, -0.315], [0.0, 5.327, -0.315], [0.0, 0.0, -0.315], [1.538, 2.664, -0.315], [3.076, 5.327, -0.315], [-6.152, 3.552, 0.315], [3.076, 3.552, 0.315], [-3.076, 3.552, 0.315], [-1.538, 6.215, 0.315], [-1.538, 0.888, 0.315], [0.0, 3.552, 0.315], [1.538, 6.215, 0.315], [-6.152, 3.552, 2.203], [3.076, 3.552, 2.203], [-3.076, 3.552, 2.203], [-1.538, 6.215, 2.203], [-1.538, 0.888, 2.203], [0.0, 3.552, 2.203], [1.538, 6.215, 2.203], [0.0, 1.776, 2.826], [1.538, 4.44, 2.826], [-4.614, 4.44, 2.826], [4.614, 4.44, 2.826], [-3.076, 1.776, 2.826], [-1.538, 4.44, 2.826], [0.0, 7.103, 2.826], [-0.002, 1.786, 4.718], [1.529, 4.442, 4.731], [-4.614, 4.439, 4.709], [4.623, 4.438, 4.718], [-3.082, 1.77, 4.719], [-1.534, 4.447, 4.732], [0.003, 7.096, 4.732], [-6.156, 3.553, 5.33], [3.079, 3.554, 5.324], [-3.076, 3.549, 5.33], [-1.536, 6.225, 5.385], [-1.536, 0.889, 5.333], [-0.01, 3.55, 5.384], [1.544, 6.211, 5.384], [-6.156, 3.562, 7.202], [-3.082, 3.545, 7.201], [3.085, 3.551, 7.191], [-1.537, 0.888, 7.205], [-1.509, 6.218, 7.312], [1.525, 6.191, 7.311], [-0.018, 3.576, 7.31], [-3.085, 5.314, 7.822], [-4.625, 2.68, 7.826], [1.555, 2.669, 7.818], [0.007, 0.047, 7.887], [3.115, 5.296, 7.874], [-1.585, 2.644, 7.885], [0.0, 5.328, 7.939], [-3.347, 5.102, 9.666], [-4.678, 3.016, 9.67], [1.868, 2.595, 9.662], [-0.215, 0.334, 9.771], [3.457, 5.295, 9.758], [-1.744, 2.299, 9.77], [0.01, 5.322, 10.205], [0.163, 2.536, 11.197], [-3.816, 1.52, 11.185], [-2.461, 6.551, 11.208], [2.511, 4.243, 12.108], [-6.459, 2.718, 12.107], [-2.188, 3.692, 12.111], [0.009, 5.334, 12.967], [-1.534, 0.875, 12.987], [-4.611, 4.442, 13.116], [-2.54, 6.279, 13.929], [0.437, 2.639, 13.935], [-4.045, 1.729, 13.936], [-2.06, 3.57, 14.82], [-6.629, 2.658, 14.81], [2.544, 4.406, 14.801], [-1.536, 0.882, 15.692], [-0.009, 5.318, 15.713], [-4.607, 4.428, 15.745], [-2.555, 6.198, 16.63], [0.501, 2.655, 16.636], [-4.096, 1.761, 16.637], [-2.046, 3.527, 17.566], [-6.671, 2.644, 17.519], [2.566, 4.429, 17.489], [-1.536, 0.856, 18.451], [0.012, 5.311, 18.454], [-4.633, 4.423, 18.472], [-2.561, 6.18, 19.34], [0.496, 2.637, 19.352], [-4.095, 1.76, 19.339]]}}, {"contact_face": "(110)", "contact_strains_percent": [4.7, -6.2], "area_angstrom2": 57.4, "formula": "C56Ir23Sc25Si62", "electron_barrier_eV": 1.41, "hole_barrier_eV": 1.73, "interface_energy_J_per_m2": 1.72, "rough_electron_barrier_at_the_opposite_face_eV": 1.27, "k_mesh": [6, 4, 1], "largest_force_eV_per_angstrom": 0.115, "relaxation_settled": true, "thickest_mixed_layer_angstrom": 0.5, "contact_atoms": 48, "contact_atoms_over_3.6_angstrom_from_the_semiconductors": 28, "structure_from_the_learned_potential": {"lattice_angstrom": [[4.614, 2.664, 0.0], [-7.689, 7.991, 0.0], [-0.349, 2.427, 35.926]], "species": ["Sc", "Sc", "Sc", "Sc", "Ir", "Ir", "Ir", "Ir", "Si", "Ir", "Sc", "Sc", "Ir", "Sc", "Sc", "Ir", "Si", "Si", "Si", "Si", "Si", "Si", "Si", "C", "C", "C", "C", "C", "C", "C", "Si", "Si", "Si", "Si", "Si", "Si", "Si", "C", "C", "C", "C", "C", "C", "C", "Si", "Si", "Si", "Si", "Si", "Si", "Si", "C", "C", "C", "C", "C", "C", "C", "Si", "Si", "Si", "Si", "Si", "Si", "Si", "C", "C", "C", "C", "C", "C", "C", "Si", "Si", "Si", "Si", "Si", "Si", "Si", "C", "C", "C", "C", "C", "C", "C", "Si", "Si", "Si", "Si", "Si", "Si", "Si", "C", "C", "C", "C", "C", "C", "C", "Si", "Si", "Si", "Si", "Si", "Si", "Si", "C", "C", "C", "C", "C", "C", "C", "Si", "Si", "Si", "Si", "Si", "Si", "Si", "C", "C", "C", "C", "C", "C", "C", "Sc", "Si", "Si", "Si", "Si", "Si", "Ir", "Ir", "Ir", "Sc", "Sc", "Ir", "Sc", "Sc", "Ir", "Ir", "Ir", "Ir", "Sc", "Sc", "Sc", "Sc", "Ir", "Ir", "Ir", "Ir", "Sc", "Sc", "Sc", "Sc", "Ir", "Ir", "Ir", "Ir", "Sc", "Sc", "Sc", "Sc"], "cartesian_positions_angstrom": [[-1.368, 5.09, -15.108], [-7.417, 7.762, -15.042], [-4.408, 6.425, -15.082], [1.887, 3.707, -15.023], [-2.1, 7.778, -15.036], [0.945, 6.358, -15.033], [-5.095, 9.071, -14.947], [-0.504, 2.483, -14.857], [0.35, 4.313, -12.904], [-2.986, 5.865, -12.909], [-0.634, 6.951, -12.798], [-2.225, 3.397, -12.735], [-5.642, 7.021, -12.713], [-3.445, 8.669, -12.678], [0.924, 1.459, -12.671], [2.761, 3.425, -12.379], [-3.069, 5.396, -10.549], [-4.799, 7.873, -10.465], [-1.532, 8.116, -10.466], [4.455, 2.694, -10.44], [0.063, 5.284, -10.43], [-1.436, 2.525, -10.3], [1.657, 2.752, -10.296], [-3.185, 8.858, -9.911], [-1.486, 6.255, -9.902], [-2.998, 3.55, -9.881], [1.45, 0.912, -9.829], [0.051, 3.549, -9.732], [-4.602, 6.194, -9.709], [3.103, 3.538, -9.494], [-1.515, 6.232, -7.945], [-3.114, 8.866, -7.939], [-3.053, 3.559, -7.918], [1.505, 0.893, -7.886], [-4.608, 6.207, -7.866], [0.017, 3.564, -7.833], [3.084, 3.549, -7.699], [-6.18, 7.096, -7.301], [-1.534, 4.461, -7.286], [-3.06, 7.105, -7.294], [0.017, 7.093, -7.279], [-4.629, 9.73, -7.233], [1.534, 4.47, -7.214], [0.016, 1.796, -7.193], [0.014, 1.784, -5.317], [-6.163, 7.099, -5.376], [-4.615, 9.743, -5.339], [0.004, 7.101, -5.37], [-3.068, 7.106, -5.377], [1.532, 4.458, -5.328], [-1.541, 4.452, -5.366], [1.538, 0.876, -4.712], [-4.613, 6.219, -4.747], [-3.072, 8.872, -4.724], [-3.073, 3.566, -4.719], [-1.535, 6.221, -4.732], [3.075, 3.546, -4.722], [-0.005, 3.564, -4.714], [1.538, 0.888, -2.832], [-4.614, 6.215, -2.832], [-3.076, 8.879, -2.832], [-3.076, 3.552, -2.832], [-1.538, 6.215, -2.832], [3.076, 3.552, -2.832], [0.0, 3.552, -2.832], [-4.614, 7.991, -2.209], [-3.076, 5.327, -2.209], [-1.538, 7.991, -2.209], [-1.538, 2.664, -2.209], [0.0, 5.327, -2.209], [0.0, 0.0, -2.209], [1.538, 2.664, -2.209], [-4.614, 7.991, -0.315], [-3.076, 5.327, -0.315], [-1.538, 7.991, -0.315], [-1.538, 2.664, -0.315], [0.0, 5.327, -0.315], [0.0, 0.0, -0.315], [1.538, 2.664, -0.315], [1.538, 0.888, 0.315], [-4.614, 6.215, 0.315], [-3.076, 8.879, 0.315], [-3.076, 3.552, 0.315], [-1.538, 6.215, 0.315], [3.076, 3.552, 0.315], [0.0, 3.552, 0.315], [1.538, 0.888, 2.203], [-4.614, 6.215, 2.203], [-3.076, 8.879, 2.203], [-3.076, 3.552, 2.203], [-1.538, 6.215, 2.203], [3.076, 3.552, 2.203], [0.0, 3.552, 2.203], [0.0, 1.776, 2.826], [-6.152, 7.103, 2.826], [-4.614, 9.767, 2.826], [0.0, 7.103, 2.826], [-3.076, 7.103, 2.826], [1.538, 4.44, 2.826], [-1.538, 4.44, 2.826], [0.002, 1.772, 4.707], [-6.159, 7.1, 4.72], [-4.608, 9.764, 4.73], [-0.008, 7.091, 4.712], [-3.068, 7.118, 4.724], [1.54, 4.436, 4.721], [-1.545, 4.448, 4.715], [1.532, 0.881, 5.348], [-4.605, 6.205, 5.31], [-3.076, 8.895, 5.398], [-3.077, 3.552, 5.351], [-1.548, 6.216, 5.377], [3.09, 3.557, 5.369], [-0.013, 3.544, 5.33], [-4.594, 6.191, 7.163], [-0.018, 3.542, 7.199], [-3.091, 3.549, 7.229], [-6.117, 8.868, 7.229], [3.101, 3.561, 7.255], [-1.542, 6.252, 7.296], [-3.099, 8.844, 7.336], [1.56, 2.662, 7.766], [-0.019, 5.305, 7.81], [-4.629, 7.952, 7.851], [-1.517, 8.009, 7.885], [-3.08, 5.317, 7.913], [-1.563, 2.674, 7.916], [0.026, 0.033, 8.0], [-5.676, 6.832, 9.434], [1.339, 2.794, 9.588], [0.205, 4.967, 9.627], [-3.127, 5.181, 9.812], [-1.893, 2.769, 9.82], [-0.046, 0.596, 9.879], [-1.364, 4.783, 11.394], [2.707, 3.54, 11.44], [-4.124, 6.106, 11.69], [-4.655, 8.857, 11.655], [-1.793, 7.432, 11.672], [-6.93, 7.488, 11.788], [0.141, 2.503, 11.842], [1.094, 5.953, 11.909], [-1.642, 2.847, 13.972], [-3.2, 8.155, 14.015], [1.532, 1.531, 14.041], [-0.246, 6.825, 14.073], [3.802, 2.889, 14.021], [-2.498, 5.451, 14.041], [-5.502, 6.828, 14.085], [0.672, 4.172, 14.197], [-0.908, 4.831, 16.346], [2.222, 3.522, 16.34], [-3.986, 6.157, 16.354], [-7.028, 7.508, 16.334], [-3.205, 3.512, 16.353], [-0.096, 2.175, 16.339], [-1.686, 7.482, 16.345], [-4.715, 8.848, 16.32], [-1.626, 2.834, 18.621], [1.414, 1.538, 18.598], [-0.118, 6.819, 18.627], [-3.214, 8.167, 18.594], [0.66, 4.192, 18.639], [3.733, 2.849, 18.612], [-2.424, 5.483, 18.627], [-5.518, 6.84, 18.594]]}, "structure_relaxed_in_r2scan": {"lattice_angstrom": [[4.614, 2.664, 0.0], [-7.689, 7.991, 0.0], [-0.335, 2.431, 35.892]], "species": ["Sc", "Sc", "Sc", "Sc", "Ir", "Ir", "Ir", "Ir", "Si", "Ir", "Sc", "Sc", "Ir", "Sc", "Sc", "Ir", "Si", "Si", "Si", "Si", "Si", "Si", "Si", "C", "C", "C", "C", "C", "C", "C", "Si", "Si", "Si", "Si", "Si", "Si", "Si", "C", "C", "C", "C", "C", "C", "C", "Si", "Si", "Si", "Si", "Si", "Si", "Si", "C", "C", "C", "C", "C", "C", "C", "Si", "Si", "Si", "Si", "Si", "Si", "Si", "C", "C", "C", "C", "C", "C", "C", "Si", "Si", "Si", "Si", "Si", "Si", "Si", "C", "C", "C", "C", "C", "C", "C", "Si", "Si", "Si", "Si", "Si", "Si", "Si", "C", "C", "C", "C", "C", "C", "C", "Si", "Si", "Si", "Si", "Si", "Si", "Si", "C", "C", "C", "C", "C", "C", "C", "Si", "Si", "Si", "Si", "Si", "Si", "Si", "C", "C", "C", "C", "C", "C", "C", "Sc", "Si", "Si", "Si", "Si", "Si", "Ir", "Ir", "Ir", "Sc", "Sc", "Ir", "Sc", "Sc", "Ir", "Ir", "Ir", "Ir", "Sc", "Sc", "Sc", "Sc", "Ir", "Ir", "Ir", "Ir", "Sc", "Sc", "Sc", "Sc", "Ir", "Ir", "Ir", "Ir", "Sc", "Sc", "Sc", "Sc"], "cartesian_positions_angstrom": [[-1.376, 5.088, -15.114], [-7.431, 7.762, -15.041], [-4.419, 6.432, -15.068], [1.888, 3.708, -15.042], [-2.106, 7.775, -15.028], [0.945, 6.353, -15.031], [-5.11, 9.071, -14.943], [-0.492, 2.485, -14.879], [0.386, 4.34, -12.929], [-2.982, 5.87, -12.899], [-0.65, 6.966, -12.783], [-2.199, 3.411, -12.743], [-5.644, 7.03, -12.702], [-3.427, 8.641, -12.667], [0.949, 1.47, -12.683], [2.8, 3.441, -12.416], [-3.084, 5.398, -10.551], [-4.8, 7.873, -10.459], [-1.547, 8.102, -10.466], [4.449, 2.698, -10.439], [0.064, 5.293, -10.431], [-1.458, 2.517, -10.314], [1.658, 2.742, -10.315], [-3.187, 8.862, -9.899], [-1.495, 6.243, -9.885], [-3.009, 3.554, -9.855], [1.451, 0.902, -9.814], [0.045, 3.541, -9.751], [-4.615, 6.188, -9.705], [3.094, 3.537, -9.492], [-1.509, 6.226, -7.942], [-3.116, 8.867, -7.939], [-3.049, 3.556, -7.917], [1.501, 0.893, -7.888], [-4.608, 6.204, -7.87], [0.017, 3.559, -7.852], [3.081, 3.548, -7.707], [-6.179, 7.096, -7.289], [-1.528, 4.455, -7.277], [-3.059, 7.103, -7.287], [0.018, 7.093, -7.268], [-4.63, 9.731, -7.224], [1.532, 4.463, -7.208], [0.013, 1.794, -7.188], [0.012, 1.785, -5.321], [-6.164, 7.099, -5.374], [-4.616, 9.742, -5.34], [0.005, 7.099, -5.37], [-3.066, 7.104, -5.378], [1.53, 4.456, -5.332], [-1.539, 4.448, -5.366], [1.537, 0.877, -4.709], [-4.613, 6.218, -4.743], [-3.073, 8.871, -4.721], [-3.072, 3.563, -4.716], [-1.535, 6.218, -4.729], [3.074, 3.547, -4.72], [-0.005, 3.561, -4.709], [1.538, 0.888, -2.832], [-4.614, 6.215, -2.832], [-3.076, 8.879, -2.832], [-3.076, 3.552, -2.832], [-1.538, 6.215, -2.832], [3.076, 3.552, -2.832], [0.0, 3.552, -2.832], [-4.614, 7.991, -2.209], [-3.076, 5.327, -2.209], [-1.538, 7.991, -2.209], [-1.538, 2.664, -2.209], [0.0, 5.327, -2.209], [0.0, 0.0, -2.209], [1.538, 2.664, -2.209], [-4.614, 7.991, -0.315], [-3.076, 5.327, -0.315], [-1.538, 7.991, -0.315], [-1.538, 2.664, -0.315], [0.0, 5.327, -0.315], [0.0, 0.0, -0.315], [1.538, 2.664, -0.315], [1.538, 0.888, 0.315], [-4.614, 6.215, 0.315], [-3.076, 8.879, 0.315], [-3.076, 3.552, 0.315], [-1.538, 6.215, 0.315], [3.076, 3.552, 0.315], [0.0, 3.552, 0.315], [1.538, 0.888, 2.203], [-4.614, 6.215, 2.203], [-3.076, 8.879, 2.203], [-3.076, 3.552, 2.203], [-1.538, 6.215, 2.203], [3.076, 3.552, 2.203], [0.0, 3.552, 2.203], [0.0, 1.776, 2.826], [-6.152, 7.103, 2.826], [-4.614, 9.767, 2.826], [0.0, 7.103, 2.826], [-3.076, 7.103, 2.826], [1.538, 4.44, 2.826], [-1.538, 4.44, 2.826], [-0.0, 1.77, 4.711], [-6.162, 7.1, 4.725], [-4.613, 9.763, 4.735], [-0.01, 7.093, 4.719], [-3.068, 7.119, 4.73], [1.535, 4.438, 4.73], [-1.547, 4.448, 4.722], [1.526, 0.88, 5.341], [-4.604, 6.208, 5.314], [-3.082, 8.896, 5.395], [-3.08, 3.556, 5.358], [-1.547, 6.214, 5.373], [3.085, 3.557, 5.364], [-0.016, 3.542, 5.331], [-4.597, 6.199, 7.172], [-0.014, 3.541, 7.207], [-3.093, 3.55, 7.246], [-6.117, 8.857, 7.23], [3.092, 3.562, 7.257], [-1.534, 6.251, 7.296], [-3.1, 8.842, 7.343], [1.56, 2.648, 7.762], [-0.013, 5.304, 7.823], [-4.633, 7.954, 7.858], [-1.518, 8.003, 7.87], [-3.081, 5.326, 7.922], [-1.565, 2.675, 7.911], [0.016, 0.038, 7.997], [-5.671, 6.796, 9.459], [1.343, 2.765, 9.59], [0.229, 4.899, 9.642], [-3.032, 5.389, 9.822], [-1.894, 2.75, 9.818], [-0.068, 0.571, 9.888], [-1.365, 4.8, 11.387], [2.697, 3.527, 11.464], [-4.136, 6.092, 11.708], [-4.622, 8.838, 11.622], [-1.809, 7.444, 11.692], [-6.907, 7.474, 11.77], [0.131, 2.492, 11.824], [1.108, 5.985, 11.901], [-1.62, 2.838, 13.944], [-3.204, 8.163, 14.011], [1.55, 1.518, 14.002], [-0.252, 6.845, 14.038], [3.814, 2.885, 13.993], [-2.494, 5.452, 14.026], [-5.5, 6.836, 14.063], [0.69, 4.169, 14.145], [-0.89, 4.83, 16.305], [2.227, 3.52, 16.304], [-3.976, 6.157, 16.326], [-7.031, 7.512, 16.321], [-3.191, 3.508, 16.315], [-0.091, 2.182, 16.312], [-1.675, 7.484, 16.318], [-4.716, 8.849, 16.298], [-1.613, 2.838, 18.602], [1.422, 1.53, 18.582], [-0.1, 6.822, 18.6], [-3.218, 8.162, 18.579], [0.674, 4.197, 18.601], [3.731, 2.854, 18.591], [-2.405, 5.486, 18.586], [-5.515, 6.834, 18.572]]}}], "notes_on_the_results": {"notes": ["the search could add or remove atoms at the chemical potentials given, as if from a reservoir, and the interface energy includes what that gained; had the two crystals been their only source, with pure elements left over, the same cells would give 2.21 J/m², or less if those elements reacted in turn"]}, "run_times": ["structure search with the learned potential PET-MAD, 4 runs (160 to 212 atoms): 760 to 1,004 s each on 16 vCPUs (AMD EPYC).", "r²SCAN relaxation in our DFT code, 3 runs (160 to 212 atoms): 129 to 211 s each on 16 vCPUs (Intel Xeon).", "r²SCAN single point in our DFT code (212 atoms): 761 s on 16 vCPUs (AMD EPYC).", "r²SCAN single point in our DFT code, 2 runs (160 to 166 atoms): 142 to 203 s each on 16 vCPUs (AMD EPYC)."]}